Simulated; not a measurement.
{"formula": "Ba2LaFe3O9", "space_group": "P-3m1", "property": "surface energy and band edges", "of": {"face": "(0 0 0 1)", "terminations": ["half a plane of Fe, with Ba at 1.04 Å beneath it as cut", "half a plane of Fe, with Ba at 1.18 Å beneath it as cut"]}, "method": {"name": "r²SCAN on a slab", "program": "dft"}, "notes": ["The cut leaves half of one plane on each side, and a face that ends in a whole plane can have very different values.", "The slab's two sides differ, so its energy and stress are their means, and any pair of numbers is in the order of the terminations.", "The slab is bare and stoichiometric. A learned potential (PET-OMat) chose its cut.", "The remaining notes are on the crystal's structure and ground state.", "r²SCAN can choose the wrong magnetic order, or give one to a crystal that really has none."], "caution": "Some of these results are doubtful; see the notes after them.", "structure": {"cell": {"a": 5.555, "c": 6.801}, "sites": [["Ba", "2d", "1/3", "2/3", 0.3362], ["La", "1a", 0, 0, 0], ["Fe", "1b", 0, 0, 0.5], ["Fe", "2d", "1/3", "2/3", 0.8316], ["O", "3e", 0.5, 0, 0], ["O", "6i", 0.1647, 0.8353, 0.6808]], "relaxed_in": "r²SCAN", "starting_structure": "a calculated one from the Materials Project", "slab": {"atoms": 120, "thickness_A": 27.2, "surface_cell": {"a": 5.55, "b": 9.62, "gamma": 90.0}}}, "values": {"mean_surface_energy_J_per_m2": null, "ionisation_energy_eV": null, "electron_affinity_eV": null}, "ground_state": {"method": "r²SCAN", "program": "dft", "energy_above_hull_meV_per_atom": 22, "magnetic_order": "antiferromagnetic"}, "notes_on_the_results": {"notes": ["As cut, the slab has an electric field inside, from a polar cut or from charge that passes between its sides, and it wasn't relaxed. Another termination of this face needn't have one. Such a field tilts a slab's levels, and makes its energy depend on its thickness. So its figures are unreliable, and none is given as a value.", "The cut breaks 22.5 Ba–O (2.85 Å) and 11.2 Fe–O (1.94 to 2.07 Å) bonds per nm², for the two new faces together.", "In r²SCAN+U (U = 2.5 eV on Fe) the crystal has a gap of 0.16 eV. Here it's relaxed and cut without the U, which our slabs keep only for closed shells, or for magnets with a clear gap. The slab's d or f electrons may still have settled in other orbitals than the crystal's, which isn't checked directly.", "The remaining notes are on the crystal's structure and ground state.", "In its magnetic order, a distortion shifts atoms by up to 0.06 Å, which is averaged out in the structure that is given.", "Without a U, the gap in r²SCAN of a compound with moments on an open d shell can be several times too narrow."], "on_the_method": {"known_error": "None applies, since it gives no value."}}, "run_times": {"this_property": ["The learned potential PET-OMat, first guess at the structure, which DFT may not use (30 atoms): 14 s on 4 vCPUs (Intel Xeon).", "The learned potential PET-OMat, screening and relaxations of candidate slabs, 5 runs: from 2.5 min (at most 96 atoms, 1 face) to 10 min (at most 200 atoms, 7 faces) on 16 vCPUs (AMD EPYC), summing to 26 min.", "r²SCAN single point, 30 runs (spin-polarised): from 20 s (30 atoms, 108 k-points) to 30 min (120 atoms, 60 k-points, cell with vacuum) on 16 vCPUs, summing to 3.0 h.", "r²SCAN single point, 16 runs (spin-polarised, cell with vacuum): from 8.2 min (150 atoms, 40 k-points) to 33 min (180 atoms, 30 k-points) on 32 vCPUs, summing to 4.6 h.", "r²SCAN relaxation in a fixed cell, 11 runs (spin-polarised, cell with vacuum): from 4.0 min (90 atoms, 8 k-points, 8 steps) to 15 min (90 atoms, 21 k-points, 10 steps) on 16 vCPUs (AMD EPYC), summing to 93 min.", "r²SCAN relaxation in a fixed cell, 7 runs (spin-polarised, cell with vacuum): from 7.3 min (120 atoms, 14 k-points, 6 steps) to 32 min (180 atoms, 14 k-points, 9 steps) on 32 vCPUs, summing to 2.1 h.", "HSE06 single point with band energies (30 atoms, 36 k-points, bands at 2 k-points, spin-polarised): 2.5 min on 16 vCPUs (AMD EPYC).", "PBEsol+U single point (30 atoms, 9 k-points, spin-polarised): 13 s on 4 vCPUs (Intel Xeon).", "HSE06 single point, 4 runs (spin-polarised): from 49 s (30 atoms, 36 k-points) to 35 min (90 atoms, 8 k-points, cell with vacuum) on 16 vCPUs (AMD EPYC), summing to 82 min.", "HSE06 single point, 3 runs (90 atoms, 8 k-points, spin-polarised, cell with vacuum): 17 to 27 min each on 32 vCPUs (Intel Xeon), summing to 68 min.", "r²SCAN single point with band energies (30 atoms, 36 k-points, bands at 1 k-point, spin-polarised): 24 s on 4 vCPUs (AMD EPYC).", "r²SCAN single point with band energies (150 atoms, 40 k-points, bands at 18 k-points, spin-polarised, cell with vacuum): 9.4 min on 32 vCPUs (AMD EPYC).", "r²SCAN single point with band energies (30 atoms, 81 k-points, bands at 1 k-point, spin-polarised): 16 s on 16 vCPUs (AMD EPYC).", "Together these used 359 vCPU-hours.", "These runs were for 9 cuts of its faces together."]}}